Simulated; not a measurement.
{"guest": "O", "face": "TaSi₂(10-12)", "about": "O in place of Si, from the face inwards. That bears on whether it gathers at the face of a growing film of TaSi2, or is buried in it. The face was cut from the crystal with a = 4.80, c = 6.59 Å, with Si outermost.", "method": "Plane-wave PAW DFT in VASP 6.6.1, with its usual datasets at 450 eV. rev-vdW-DF2 made the structures, from the proposals of the learned potential PET-MAD. RPBE, BEEF-vdW and r²SCAN+rVV10 are single points on those, with all lengths scaled to each one's own lattice. The face is an ideal one, in a small cell with no other defect, and energies are electronic unless they say otherwise. The slab is Ta24Si52, 10.2 Å thick with its lowest 24 atoms held, in a cell of 1.02 nm² by 23.9 Å. Its k-mesh is 2×2 shifted for structures and 4×3 shifted for energies, which are extrapolated from a Gaussian smearing of 0.2 eV, and have a dipole correction. The slab's runs have no spin, and each state was tested for a magnet from one start in rev-vdW-DF2. As the clean slab relaxed, an atom moved by 0.37 Å from the ideal cut. Against rev-vdW-DF2's, lengths are +0.6% in RPBE, +0.0% in BEEF-vdW, -0.5% in r²SCAN+rVV10. The guest is counted from H2O less H2, in the gas, and the atom that it replaces from solid Si, which needn't be in equilibrium with this compound.", "search": "One Si atom was replaced in each of 4 of its planes. At each site, PET-MAD relaxed 32 starts up to 1.5 Å off the site, and DFT the lowest one or two that stayed within 2.4 Å of it and left the other atoms on theirs. Any structure in which whole planes of the film had slid was set aside, even if lower, since these values are for the unfaulted film. The guest may be lower between the atoms, on top of the face, or where a neighbour has filled the site, none of which is sought here, and nor is any barrier.", "known_errors": ["Our check against measurements, mostly quoted ones, had only lone atoms in pure metals, with no halogen and only two on a lattice site. It added the interstitials' zero-point energies. For the deepest H's energy against the enthalpy of solution in the bulk, in 14 cases (H), rev-vdW-DF2 was off by a mean 0.11 eV (24% of their mean size), and by 21% in the changes between them, which met our mark. The first figure is 42% in RPBE, 52% in BEEF-vdW and 23% in r²SCAN+rVV10. For the face's state against the deepest, beside the enthalpy of segregation, in 15 cases (C, S, Si and H), rev-vdW-DF2 was off by a mean 0.29 eV (23% of their mean size), and by 56% in the changes between them, which missed our mark. The first figure is 25% in RPBE, 25% in BEEF-vdW and 30% in r²SCAN+rVV10. Those on a lattice site were off by 0.70 eV (50%) and 0.75 eV (79%), against measurements that we had marked beforehand as weak.", "In random samples, the differences between a case's states and tops moved by a mean 0.01 eV (1% of their mean size) and at most 0.10 eV, in 174 cases, with two more k-points each way in rev-vdW-DF2. Lone atoms' formation energies then moved by a mean 0.01 eV (1% of their mean size) and at most 0.14 eV, in 171 cases. The Bader charges' grid wasn't tested.", "Our DFT code, a second code with its own datasets, differed on the energies between states and tops by a mean 0.02 eV (1% of their mean size) and at most 0.14 eV, in 122 cases, and in r²SCAN+rVV10 by a mean 0.02 eV (1% of their mean size) and at most 0.15 eV, in 122 cases. It didn't repeat the formation energies.", "On lattice sites, a larger slab moved those differences in rev-vdW-DF2 by a mean 0.11 eV (13% of their mean size) and at most 0.53 eV, in 18 cases, and the formation energies by a mean 0.09 eV (5% of their mean size) and at most 0.59 eV, in 20 cases.", "Between the atoms, a larger slab moved those differences in rev-vdW-DF2 by a mean 0.08 eV (4% of their mean size) and at most 0.37 eV, in 9 cases, and the formation energies by a mean 0.05 eV (4% of their mean size) and at most 0.20 eV, in 9 cases.", "With three times the starts, on the same potential, 1 of 119 states and 1 of 15 tops were new or over 0.05 eV lower."], "sites": [{"site_under_the_outermost_atoms_Å": 0.0, "the_guest_lies": "beside or over the vacancy, rather than in it", "formation_energy_eV": {"rev-vdW-DF2": -0.43, "RPBE": -0.16, "BEEF-vdW": -0.38, "r²SCAN+rVV10": -0.41, "range": "0.27 eV, 78% of their mean size", "signs": "agree"}, "energy_over_that_at_4.2_Å_eV": {"rev-vdW-DF2": -3.02, "RPBE": -3.2, "BEEF-vdW": -3.27, "r²SCAN+rVV10": -3.11, "range": "0.25 eV, 8% of their mean size", "signs": "agree"}, "in_rev-vdW-DF2": {"move_off_the_site_Å": 1.66, "height_over_the_clean_face's_outermost_atoms_Å": 0.32, "nearest_neighbours_Å": {"Ta": [1.94, 1.98]}, "bader_charge_e": -1.06, "largest_move_of_a_film_atom_Å": 0.19, "it_and_its_neighbours_Å": "O 0.00 0.00 0.32; Ta -0.29 -1.31 -1.08; Ta 0.92 1.41 -0.72"}}, {"site_under_the_outermost_atoms_Å": 0.4, "the_guest_lies": "beside or over the vacancy, rather than in it", "formation_energy_eV": {"rev-vdW-DF2": -0.66, "RPBE": -0.38, "BEEF-vdW": -0.59, "r²SCAN+rVV10": -0.67, "range": "0.29 eV, 50% of their mean size", "signs": "agree"}, "energy_over_that_at_4.2_Å_eV": {"rev-vdW-DF2": -3.26, "RPBE": -3.42, "BEEF-vdW": -3.47, "r²SCAN+rVV10": -3.37, "range": "0.21 eV, 6% of their mean size", "signs": "agree"}, "in_rev-vdW-DF2": {"move_off_the_site_Å": 1.58, "height_over_the_clean_face's_outermost_atoms_Å": -0.15, "nearest_neighbours_Å": {"Ta": [1.94, 1.98]}, "bader_charge_e": -1.06, "largest_move_of_a_film_atom_Å": 0.16, "it_and_its_neighbours_Å": "O 0.00 0.00 -0.15; Ta -0.95 1.38 -1.14; Ta 0.17 -1.47 -1.46"}}, {"site_under_the_outermost_atoms_Å": 1.9, "the_guest_lies": "beside or over the vacancy, rather than in it", "formation_energy_eV": {"rev-vdW-DF2": 1.33, "RPBE": 1.76, "BEEF-vdW": 1.58, "r²SCAN+rVV10": 1.48, "range": "0.43 eV, 28% of their mean size", "signs": "agree"}, "energy_over_that_at_4.2_Å_eV": {"rev-vdW-DF2": -1.26, "RPBE": -1.28, "BEEF-vdW": -1.3, "r²SCAN+rVV10": -1.22, "range": "0.08 eV, 6% of their mean size", "signs": "agree"}, "in_rev-vdW-DF2": {"move_off_the_site_Å": 1.89, "height_over_the_clean_face's_outermost_atoms_Å": -0.25, "nearest_neighbours_Å": {"Si": [1.79], "Ta": [1.99, 2.18]}, "bader_charge_e": -1.38, "largest_move_of_a_film_atom_Å": 0.29, "it_and_its_neighbours_Å": "O 0.00 0.00 -0.25; Si 0.94 -1.52 -0.33; Ta -1.62 -0.60 -1.25; Ta -0.25 2.09 -0.80"}}, {"site_under_the_outermost_atoms_Å": 4.2, "the_guest_lies": "beside or over the vacancy, rather than in it", "formation_energy_eV": {"rev-vdW-DF2": 2.59, "RPBE": 3.04, "BEEF-vdW": 2.89, "r²SCAN+rVV10": 2.7, "range": "0.45 eV, 16% of their mean size", "signs": "agree"}, "in_rev-vdW-DF2": {"move_off_the_site_Å": 1.26, "height_over_the_clean_face's_outermost_atoms_Å": -3.14, "nearest_neighbours_Å": {"Si": [1.8], "Ta": [2.01, 2.31]}, "bader_charge_e": -1.37, "largest_move_of_a_film_atom_Å": 0.2, "it_and_its_neighbours_Å": "O 0.00 0.00 -3.14; Si -0.24 -1.64 -2.44; Ta -0.07 1.05 -1.44; Ta 2.27 -0.36 -3.33"}}], "run_times": ["rev-vdW-DF2 single points on a crystal at several volumes in VASP, 2 runs (2 to 9 atoms): 395 to 716 s each on 16 vCPUs (AMD EPYC).", "RPBE single points on a crystal at several volumes in VASP, 2 runs (2 to 9 atoms): 23 to 119 s each on 16 vCPUs (AMD EPYC).", "BEEF-vdW single points on a crystal at several volumes in VASP, 2 runs (2 to 9 atoms): 395 to 758 s each on 16 vCPUs (AMD EPYC).", "r²SCAN+rVV10 single points on a crystal at several volumes in VASP, 2 runs (2 to 9 atoms): 367 to 454 s each on 16 vCPUs (AMD EPYC).", "a search with the learned potential PET-MAD, 5 runs (76 atoms): 63 to 125 s each on 16 vCPUs (AMD EPYC, Intel Xeon).", "rev-vdW-DF2 relaxation of a slab in VASP, with the learned potential PET-MAD choosing the steps, 8 runs (76 atoms): 532 to 1,048 s each on 16 vCPUs (AMD EPYC, Intel Xeon).", "rev-vdW-DF2 single point on a slab in VASP, with Bader's charges by critic2, 5 runs (76 atoms): 381 to 741 s each on 16 vCPUs (AMD EPYC, Intel Xeon).", "RPBE, BEEF-vdW and r²SCAN+rVV10 single points on a slab in VASP, 5 runs (76 atoms): 2,174 to 2,810 s each on 16 vCPUs (AMD EPYC, Intel Xeon).", "rev-vdW-DF2 test for spin in VASP, 5 runs (76 atoms): 667 to 908 s each on 16 vCPUs (AMD EPYC, Intel Xeon).", "rev-vdW-DF2 relaxation of a molecule, and its single points in four functionals, in VASP, 2 runs (2 to 3 atoms): 132 to 209 s each on 16 vCPUs (AMD EPYC)."]}